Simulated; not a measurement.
{"formula": "NdIr2", "space_group": "Fd-3m", "property": "relaxed structure and ground state", "method": {"name": "HSEsol", "program": "our DFT code", "in_general": "The crystal is relaxed with density functional theory in our DFT code, a plane-wave PAW code, using HSEsol, a hybrid of PBEsol with a quarter of exact exchange at short range, with spin. DFT starts from a learned potential's guess (PET-MAD or PET-OMat) where that lies near the starting structure, and from the starting structure too where the guess goes far. A few collinear magnetic orders are tried wherever a moment survives, and the relaxation keeps the starting symmetry unless such an order lowers it. All this is at 0 K, for perfectly ordered crystals, without zero-point energy, spin–orbit coupling, a Hubbard U or long-range dispersion forces. Here r²SCAN relaxes each crystal first and searches its magnetic orders. HSEsol then relaxes it again on a coarser k-mesh, and its energy is corrected to the usual mesh by the change that r²SCAN shows between the two. In HSE06, where we tested it, that leaves an error of about 2 meV per atom in an insulator, and up to 20 in a metal. Where both functionals give a crystal no moments and a gap of over 0.15 eV, and r²SCAN shows that the coarser mesh displaces its structure, that is corrected in the same way.", "caveats": ["Holding 4f in the core can leave false steps in formation energy against La and Lu, which keep it in the valence. We haven't measured them in HSEsol. A frozen 4f shell overstates the lanthanides' contraction. In our r²SCAN tests against measured cells, insulators' volumes were typically 2% too large with Pr or Nd and 1 to 2% too small with Dy to Tm, against 0.5% too large with Y, La or Lu.", "HSEsol keeps HSE06's screening length, which HSE06's authors chose partly by its agreement with 13 solids' measured band gaps.", "Our PAW files hold the 4f electrons of Nd in the core, as those of a trivalent ion, so its 4f moments and levels are left out unless a method treats that shell by name."]}, "notes": ["Nd is calculated as trivalent, with its 4f electrons held in the core, so their moment and levels are left out. Its PAW file is pslibrary's, regenerated by Quantum ESPRESSO 7.5's atomic code with an added f projector that was set by agreement with VASP.", "Holding 4f in the core can leave false steps in formation energy against La and Lu, which keep it in the valence. We haven't measured them in HSEsol. A frozen 4f shell overstates the lanthanides' contraction. In our r²SCAN tests against measured cells, insulators' volumes were typically 2% too large with Pr or Nd and 1 to 2% too small with Dy to Tm, against 0.5% too large with Y, La or Lu.", "HSEsol began from r²SCAN's result, and ran on a coarser k-mesh. Its energy is corrected to the usual mesh by the change that r²SCAN shows between the two, which in a metal leaves it uncertain by 5 to 20 meV per atom."], "values": {"volume_Å3_per_atom": 18.02, "density_g_per_cm3": 16.24, "formation_energy_eV_per_atom": -0.773, "band_gap_eV": 0.0, "magnetic_order_without_4f_moments": "none"}, "structure": {"origin_choice": 2, "cell": {"a": 7.562}, "sites": [["Nd", "8a", 0.125, 0.125, 0.125], ["Ir", "16d", 0.5, 0.5, 0.5]], "relaxed_in": "HSEsol", "starting_structure": "a measured one from the Crystallography Open Database", "before_relaxation": {"space_group": "Fd-3m", "origin_choice": 2, "cell": {"a": 7.605}, "sites": [["Nd", "8a", 0.125, 0.125, 0.125], ["Ir", "16d", 0.5, 0.5, 0.5]]}}, "measured": ["Measured at an unlisted temperature: a = 7.605 Å (Lawrence et al., Physical Review B 29, 568, 1984; COD 1538594). The relaxed volume is 1.7% smaller."], "notes_on_the_results": {"notes": ["Relaxed NdIr₂: space group Fd-3m, 6 atoms in the primitive cell, 18.02 Å³ per atom, 16.24 g/cm³", "Neighbours: Nd has 12 Ir at 3.14 Å and 4 Nd at 3.27 Å. Ir has 6 Ir at 2.67 Å and 6 Nd at 3.14 Å [icosahedron].", "Formation energy: −0.773 eV per atom, from double hcp Nd (space group P6_3/mmc) and fcc Ir (space group Fm-3m).", "Magnetism: no moments. Nd's 4f moment is left out, since its 4f electrons are held in the core. No lower state with moments came from a search in r²SCAN, or from a start with high spins in HSEsol.", "r²SCAN had relaxed the crystal to 18.64 Å³ per atom.", "Band gap (HSEsol): none, so it is a metal."]}, "run_times": {"this_calculation": ["Our DFT code, r²SCAN single point, 7 runs (6 atoms): from 3 s (5×5×5 k-mesh) to 5 s (7×7×7 k-mesh, spin-polarised, light settings) on 4 vCPUs (AMD EPYC), summing to 30 s.", "Our DFT code, r²SCAN relaxation (6 atoms, 7×7×7 k-mesh, 4 steps): 5 s on 4 vCPUs (AMD EPYC).", "Our DFT code, HSEsol single point, 3 runs (6 atoms, 5×5×5 k-mesh): from 23 s to 39 s (spin-polarised) on 16 vCPUs, summing to 1.7 min.", "Our DFT code, HSEsol relaxation (6 atoms, 5×5×5 k-mesh, 5 steps): 71 s on 16 vCPUs (AMD EPYC).", "Together these used 48 vCPU-minutes."]}}